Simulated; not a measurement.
{"step": "SiH3Br* → SiH2Br* + H*", "face": "ScSi(010)", "about": "Part of a network of reactions for the thermal atomic layer deposition of ScSi on itself. The slab was cut from the crystal at rev-vdW-DF2's lattice (a = 3.975, b = 9.870, c = 3.658 Å), and is 7.6 Å thick, with its lowest 50% of atoms held and Sc and Si outermost. In rev-vdW-DF2 it had the lowest surface energy of 26 endings of 9 low-index faces that aren't polar, each in its smallest cell, at chemical potentials midway between those of the film's equilibria with its two neighbouring solids. In rev-vdW-DF2's tests of this slab with Cl, CO and an adatom, a finer k-mesh than the energies' moved an energy of adsorption by up to 0.01 eV (0.6%), a wider cell (where the site was the same) by 0.007 eV (0.3%), and more held layers by 0.02 eV (1.1%), where the percentages are of those energies' mean size. Its low work function can bring the program's warning of density in the vacuum, but 7.5 Å more vacuum moved the energies of HN(CH₃)₂, CH₃ and Br by at most 0.001 eV (0.1% of their binding).", "method": "Plane-wave PAW DFT in our DFT code. rev-vdW-DF2 made the structures and vibrations, from starts that learned potentials proposed, and r²SCAN+rVV10, optB88-vdW and RPBE are single points on those structures. optB88-vdW is close kin to rev-vdW-DF2, so their agreement shows little, and RPBE has no dispersion, so it binds large fragments too weakly. A star marks what is adsorbed. Each fragment is alone in its cell on a clean face, where a film that grows is crowded and rough. Energies are electronic, with no zero-point energy unless they say so. The slab is Sc32Si32, with its lowest 32 atoms held, in a cell of 1.16 nm² by 25 Å, with a dipole correction. Its k-mesh is 2×2 shifted for structures and 3×3 for energies, which are extrapolated from a Gaussian smearing of 0.2 eV. Each energy had a search for lower electronic states. rev-vdW-DF2's also tested for a magnet, and the other methods have spin only where it found one. Wavenumbers are with the slab held still, so by the reduced mass the stretch of a bond to one of its atoms is too low, by up to about half where that atom is much the lighter. Reactants and products are each at their lowest found, and apart, from runs that aren't among those timed here. For a metal complex that any cycle doses, a whole silane, H2, O2, O3 and N2O, that is only among the forms in which it lands from the gas. Free molecules and solids were relaxed in rev-vdW-DF2 too, in cells and meshes of their own, and each method has one cutoff for them and the slab. Atoms count as bonded within 1.22 times the sum of their covalent radii plus 0.1 Å, and hollows of different stacking aren't told apart.", "search": "The learned potential PET-MAD began 18 scans and 40 guesses with the bonds half made, and refined the lowest, which it also tried at 24 other places. Another learned potential climbed from 32 copies of the lowest tops. A second search began from a low pose of SiH3Br* that DFT had relaxed, and DFT also tried pulling that apart. DFT tried 3 of the lowest paths, and a lower one may exist. Moves between sites and conformers are taken to be faster than the step. One calculator jumped between all these structures, which is the likely cause of any warning on its trajectory's energy.", "known_errors": ["Against 15 barriers of small molecules on Ru, Rh, Ir and NiAl, derived from measurements (three are those of functionals that match molecular beams, one of them RPBE), the mean absolute error was 0.41 eV (46% of the mean size) in rev-vdW-DF2, 0.50 (55%) in r²SCAN+rVV10, 0.35 (39%) in optB88-vdW and 0.16 (18%) in RPBE. On average rev-vdW-DF2 put the 7 from the gas 0.56 eV (77%) too low, the 5 splittings on the surface 0.29 eV (31%) too low and the 3 recombinations 0.28 eV (22%) too high. In rev-vdW-DF2, 29 differences between them of over 0.2 eV (0.87 on average) were 58% off, and 86% had the right sign. So rev-vdW-DF2 missed our pass mark (0.2 eV and 25%, with differences under 50% off and 85% right in sign). RPBE met it. Trends between faces are barely tested. No measured case had a halogen, a precursor or a large ligand, or was on Mo or a silicide.", "A random 162 steps were searched again on PET-MAD alone, about three times as hard and from another seed. In rev-vdW-DF2 its top was over 0.1 eV lower (about 14% of a typical barrier) in 24, and that much higher in 11. Only 10 of the lower ones were converged saddles that lead to the products, and those were at most 0.5 eV lower.", "As a test of the program alone, VASP made r²SCAN+rVV10 single points on the same structures for 1099 steps of smaller fragments without spin. Its barriers differed from our DFT code's by a mean 0.004 eV (0.6% of their mean size), and by at most 0.03."], "outcome": "In DFT a rough band between a minimum of the reactants and one of the products showed no saddle above both, so the top is the highest minimum on it.", "top_above_the_reactants_eV": {"rev-vdW-DF2": 0.0, "r²SCAN+rVV10": 0.0, "optB88-vdW": 0.0, "RPBE": 0.0, "range": "0.00 eV, of values near zero (0.00 eV without RPBE)"}, "top_above_the_free_molecule_eV": {"rev-vdW-DF2": -1.71, "r²SCAN+rVV10": -1.76, "optB88-vdW": -1.74, "RPBE": -0.94, "range": "0.82 eV, 53% of their mean size (0.05 eV without RPBE)", "signs": "agree"}, "reaction_energy_eV": {"rev-vdW-DF2": -0.67, "r²SCAN+rVV10": -0.68, "optB88-vdW": -0.68, "RPBE": -0.6, "range": "0.08 eV, 12% of their mean size (0.01 eV without RPBE)", "signs": "agree"}, "rates": {"about": "By transition-state theory, at kT/h over the highest in free energy of the top and the two sides, with no tunnelling, diffusion or count of equivalent paths. Where two fragments meet, a constant is per site, and is to be multiplied by both coverages. The adsorbate's atoms vibrate harmonically on a rigid slab, with imaginary modes and those under 50 cm⁻¹ raised to that, which understates the entropy of what is loosely bound.", "°C": [200, 300, 400], "forward": "In every method its free energy only falls, so it's at the theory's ceiling of kT/h, about 1e13 per s.", "backward": {"rev-vdW-DF2_zero_point_change_to_the_top_eV": 0.04, "rev-vdW-DF2_prefactor_over_the_top_at_300_°C_per_s": "1.1e+13", "log10_rate_constant_per_s": {"rev-vdW-DF2": [5.5, 6.9, 7.8], "r²SCAN+rVV10": [5.3, 6.7, 7.7], "optB88-vdW": [5.3, 6.7, 7.7], "RPBE": [6.2, 7.4, 8.3], "range": [0.9, 0.7, 0.6], "range_without_RPBE": [0.2, 0.2, 0.1]}}, "from_the_gas": {"about": "Of an ideal gas that is trapped at every collision, and then either leaves or takes this step, on 15 sites a nm².", "collisions_per_site_and_s_at_10_Pa": [7700.0, 7000.0, 6400.0], "log10_chance_per_collision": {"rev-vdW-DF2": [0.0, 0.0, 0.0], "r²SCAN+rVV10": [0.0, 0.0, 0.0], "optB88-vdW": [0.0, 0.0, 0.0], "RPBE": [0.0, 0.0, 0.0], "range": [0.0, 0.0, 0.0], "range_without_RPBE": [0.0, 0.0, 0.0]}}}, "in_rev-vdW-DF2": {"apart": {"SiH3Br*": "Si to 2 Sc and 1 Si; H to 1 Sc (×2); Br to 1 Sc", "H*": "H to 2 Sc", "SiH2Br*": "Si to 2 Sc and 1 Si; H to 1 Sc; Br to 2 Sc"}, "along_the_path": {"before": {"eV_against_the_top_on_the_structures_mesh": 0.0, "parting_Si1–H4_Å": 1.74, "bonded": "Si to 2 Sc and 1 Si; H to 1 Sc (×2); Br to 1 Sc"}, "top": {"eV_against_the_top_on_the_structures_mesh": 0.0, "parting_Si1–H4_Å": 1.74, "bonded": "Si to 2 Sc and 1 Si; H to 1 Sc (×2); Br to 1 Sc"}, "after": {"eV_against_the_top_on_the_structures_mesh": -0.1, "parting_Si1–H4_Å": 2.6, "bonded": "Si to 2 Sc; H to 1 Sc; H to 2 Sc; Br to 1 Sc"}}, "at_the_top": {"bonds_to_the_slab_Å": {"Si1–Sc(s)": [2.74, 2.76], "Si1–Si(s)": [2.88], "H3–Sc(s)": [1.99], "H4–Sc(s)": [2.03], "Br5–Sc(s)": [2.83]}, "own_bonds_Å": {"Si1–H2": 1.51, "Si1–H3": 1.66, "Si1–H4": 1.74, "Si1–Br5": 2.52}, "bader_charge_e": -1.2, "bader_charges_e": {"Si1": 1.42, "H2": -0.65, "H3": -0.66, "H4": -0.63, "Br5": -0.68}, "work_function_eV": {"clean": 2.93, "with_it": 3.74}, "d_band_centre_of_the_bonded_atoms_when_clean_eV": 1.38, "largest_move_of_a_slab_atom_Å": 0.18, "wavenumbers_cm-1": "26 60 97 156 179 239 426 565 591 727 992 1132 1216 1352 2046", "structure_Å": "Si1 0.00 0.00 1.99; H2 -0.44 -0.17 3.43; H3 0.88 -1.40 2.04; H4 -0.69 1.57 1.73; Br5 2.13 1.18 2.63; Si(s) 0.85 0.93 -0.60; Sc(s) -1.76 0.94 0.12; Sc(s) 0.98 -1.72 0.07; Sc(s) 3.45 0.95 0.14"}}, "notes": ["Another path has a saddle in rev-vdW-DF2, at +0.80 eV from this top."], "doubts": ["Some of these results are doubtful; see the notes after them."], "notes_on_the_results": {"doubts": ["SiH2Br* is 0.57 eV higher in rev-vdW-DF2 in the lowest pose found with no bond past the usual limit.", "On PET-MAD the molecule broke as it landed in 32 of 40 tries, so it probably also has a faster way to split than this one."]}, "run_times": ["a search for a fragment's poses with the learned potential PET-MAD (69 atoms): 311 s on 16 vCPUs (AMD EPYC).", "a search for a step's saddles with the learned potential PET-MAD, 2 runs (69 atoms): 626 to 2,058 s each on 16 vCPUs (AMD EPYC, Intel Xeon).", "rev-vdW-DF2 search for a saddle and its ends in our DFT code, with the learned potential PET-MAD choosing the steps, 3 runs (69 atoms): 408 to 2,148 s each on 16 vCPUs (AMD EPYC, Intel Xeon).", "rev-vdW-DF2 relaxation of a slab in our DFT code (64 atoms): 66 s on 16 vCPUs (Intel Xeon).", "rev-vdW-DF2 single point on a slab in our DFT code, with a search for lower electronic states, 3 runs (64 to 69 atoms): 26 to 792 s each on 16 vCPUs (AMD EPYC, Intel Xeon).", "r²SCAN+rVV10 single point on a slab in our DFT code, with a search for lower electronic states, 2 runs (64 to 69 atoms): 99 to 177 s each on 16 vCPUs (AMD EPYC, Intel Xeon).", "optB88-vdW single point on a slab in our DFT code, with a search for lower electronic states, 2 runs (64 to 69 atoms): 34 to 75 s each on 16 vCPUs (AMD EPYC, Intel Xeon).", "RPBE single point on a slab in our DFT code, with a search for lower electronic states, 2 runs (64 to 69 atoms): 48 to 98 s each on 16 vCPUs (Intel Xeon).", "searches for saddles and their ends with a learned potential, and not DFT (69 atoms): 27 s on one shared H100.", "rev-vdW-DF2 force constants of an adsorbate by finite differences in our DFT code (69 atoms): 389 s on 16 vCPUs (Intel Xeon)."]}